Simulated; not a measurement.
{"material": "amorphous Ge₃₀Ga₉Te₃₁Se₃₀", "family": "selector and phase-change alloys", "design": {"base": "Ge", "second": "Te", "second_percent": 31, "third": "Se", "third_percent": 30, "fourth": "Ga", "fourth_percent": 9}, "nominal_atomic_percent": {"Ga": 9.0, "Ge": 30.0, "Se": 30.0, "Te": 31.0}, "method": "One cell of this glass, which learned potentials quenched from the melt and DFT then relaxed. One cell's values scatter about the glass's. The melts were cooled under a load, which was chosen to bring six trial glasses near their measured densities. So fast a quench leaves more disorder than a real glass has, and the composition may really crystallise or unmix. VASP then calculated the cells in r²SCAN+rVV10 at one k-point, without spin. A cell counts as relaxed if no force is over 0.15 eV/Å. A learned potential proposes how the ions follow a strain or a field, and directions in which it slides are pinned. That can leave one cell's modulus a fifth too high. The moduli are Voigt's averages, an upper bound. Neighbours are counted within 0.4 Å of the sum of their covalent radii but not across four-membered rings, and their means are over the atoms. The mean bond length averages each kind of bond's median. The formation energy is from the elements' crystals and molecules, whose runs had their own cutoff and k-meshes, with no correction. The electrons' responses are plain r²SCAN's. The spectrum is of independent electrons on a finer mesh, with the empty bands raised by HSE06's shift. Tauc's line is fitted where α is 100,000 to 400,000 per cm. The index is at 1550 nm, from that spectrum alone. The index leaves out the defects' absorption, below the Tauc gap or under 0.25 eV in r²SCAN. A nearly gapless cell's index can be a fifth from the others'.", "check_against_measurements": {"summary": "Against measurements on chalcogenide films and glasses, this method's mean error, and its root-mean-square error in a change, were: density 3% low and 4% (32 cases, and 1 with no value); Young's modulus 14% low and 20% (32 cases); index 7% high and 11% (18 cases); dielectric constant κ 4% high and 24% (8 cases, and 2 with no value); Tauc gap 22% low and 29% (27 cases). Over amorphous materials of all sorts, they were 1% high and 2% for 50 bond lengths, and 1% high and 13% for 53 coordination numbers. Between like materials the Tauc gap did no better than predicting no change. There were too few cases to judge dielectric constant κ. No formation energy or thermal conductivity was compared.", "properties": {"density": {"bar": "met", "least_change_taken_as_resolved": "10%"}, "Young's modulus": {"bar": "missed, with an error in a change of 20%, against a bar of 13% and 44% for predicting no change", "least_change_taken_as_resolved": "22%"}, "refractive index": {"bar": "missed, with an error in a change of 11%, against a bar of 3.5% and 22% for predicting no change", "least_change_taken_as_resolved": "13%"}, "mean bond length": {"bar": "missed, with an error in a change of 2.7% among films, against a bar of 2% and 22% for predicting no change", "least_change_taken_as_resolved": "4%"}, "mean coordination number": {"bar": "missed, with an error in a change of 13% (15% among films), against a bar of 10% and 69% for predicting no change", "least_change_taken_as_resolved": "17%"}}, "failed": {"Tauc gap, between like materials": "an error in a change of 29%, against a bar of 9% and 24% for predicting no change"}}, "atoms_in_the_cell": {"Ga": 10, "Ge": 30, "Se": 30, "Te": 31}, "density_g_per_cm3": 4.927, "youngs_modulus_gpa": 19.58, "mean_coordination": 2.851, "mean_bond_length_angstrom": 2.551, "formation_energy_ev_per_atom": -0.151, "static_dielectric_constant": 19.163, "refractive_index": 3.634, "tauc_gap_ev": 0.8, "bulk_modulus_gpa": 16.989, "shear_modulus_gpa": 7.485, "electronic_dielectric_constant": 11.662, "hse06_gap_between_levels_at_gamma_ev": 0.679, "failures": [], "structure_from_the_learned_potential": {"cubic_cell_side_angstrom": 14.463, "positions_angstrom": {"Ga": [[3.379, 0.561, 8.9], [7.988, 6.945, 3.585], [1.492, 10.715, 4.243], [7.175, 0.969, 9.986], [9.112, 4.065, 9.638], [3.807, 6.849, 12.456], [10.352, 9.848, 5.001], [1.958, 6.438, 8.53], [5.326, 10.194, 13.041], [10.403, 2.049, 11.746]], "Ge": [[7.569, 10.541, 6.519], [12.716, 13.694, 11.03], [1.682, 14.301, 3.082], [2.246, 12.001, 7.4], [10.029, 10.124, 9.303], [0.202, 10.304, 0.704], [6.26, 8.088, 10.491], [10.871, 6.671, 11.057], [5.039, 7.406, 1.432], [12.207, 9.957, 12.421], [1.426, 2.76, 5.239], [5.725, 14.034, 6.511], [10.835, 2.036, 6.084], [11.283, 11.846, 8.024], [12.955, 4.961, 9.249], [4.645, 1.128, 13.183], [0.979, 10.034, 8.45], [1.659, 3.13, 1.756], [12.445, 7.76, 0.487], [0.077, 12.628, 14.211], [5.773, 3.148, 1.836], [10.273, 13.33, 13.72], [12.72, 5.469, 1.535], [6.067, 12.408, 8.649], [8.251, 9.133, 0.062], [9.246, 13.482, 5.094], [3.566, 12.129, 0.975], [3.388, 4.015, 10.101], [5.754, 4.298, 10.722], [3.912, 14.409, 4.404]], "Se": [[10.67, 12.609, 11.461], [9.471, 1.647, 9.444], [0.136, 1.66, 3.386], [4.474, 12.385, 13.199], [3.084, 6.798, 0.247], [12.786, 1.482, 11.792], [13.018, 13.393, 8.681], [13.013, 5.555, 11.519], [5.534, 1.485, 8.151], [8.955, 11.466, 3.849], [9.344, 1.048, 13.628], [5.272, 13.392, 2.433], [5.595, 9.718, 0.944], [7.497, 0.598, 5.136], [2.084, 5.781, 11.071], [6.078, 6.025, 12.318], [0.146, 12.453, 11.826], [6.986, 4.793, 8.806], [9.421, 8.954, 7.083], [7.512, 9.626, 12.096], [3.165, 4.469, 7.81], [0.155, 12.55, 3.452], [2.775, 8.48, 7.628], [6.554, 2.372, 11.892], [9.281, 13.052, 7.446], [10.647, 7.979, 13.359], [9.582, 4.335, 11.976], [3.984, 9.002, 11.394], [6.139, 10.039, 8.466], [14.158, 6.447, 7.865]], "Te": [[13.533, 2.471, 8.816], [8.417, 11.956, 0.323], [13.294, 3.274, 6.207], [12.273, 10.101, 1.671], [14.391, 9.39, 6.052], [10.602, 3.929, 1.834], [11.303, 0.233, 4.186], [1.891, 9.146, 2.27], [10.443, 7.841, 3.356], [10.653, 5.523, 8.142], [3.61, 12.499, 9.639], [12.418, 13.72, 0.731], [1.717, 0.128, 6.901], [7.22, 13.045, 10.871], [1.637, 5.108, 3.73], [13.561, 6.235, 3.871], [10.338, 4.346, 4.598], [4.379, 7.278, 3.98], [6.618, 0.623, 1.045], [12.343, 8.933, 9.931], [7.657, 4.791, 5.039], [2.474, 1.784, 11.018], [7.3, 6.168, 1.119], [12.424, 11.377, 5.626], [1.93, 14.435, 0.385], [3.758, 11.329, 5.347], [4.267, 2.637, 4.059], [14.316, 4.132, 0.041], [3.949, 3.466, 14.302], [14.462, 8.43, 13.29], [6.543, 9.024, 4.277]]}}, "structure_relaxed_by_dft": {"cubic_cell_side_angstrom": 14.583, "positions_angstrom": {"Ga": [[3.434, 0.58, 8.998], [8.042, 6.924, 3.762], [1.483, 10.84, 4.197], [7.254, 1.096, 10.066], [9.278, 4.119, 9.712], [3.893, 6.943, 12.601], [10.346, 9.888, 5.074], [2.049, 6.578, 8.629], [5.392, 10.292, 13.252], [10.479, 1.994, 11.761]], "Ge": [[7.644, 10.753, 6.699], [12.803, 13.749, 11.084], [1.609, 14.369, 3.081], [2.227, 12.157, 7.436], [10.097, 10.167, 9.438], [0.187, 10.371, 0.72], [6.386, 8.202, 10.68], [10.963, 6.81, 11.068], [5.073, 7.415, 1.487], [12.288, 9.985, 12.572], [1.379, 2.718, 5.19], [5.755, 14.191, 6.601], [11.097, 2.046, 6.165], [11.421, 11.856, 8.13], [13.132, 5.05, 9.322], [4.682, 1.126, 13.029], [0.975, 10.09, 8.426], [1.519, 2.99, 1.672], [12.514, 7.782, 0.44], [0.013, 12.695, 14.287], [5.504, 3.129, 1.657], [10.337, 13.373, 13.768], [12.801, 5.45, 1.48], [6.104, 12.603, 8.763], [8.346, 9.313, 0.155], [9.332, 13.568, 5.202], [3.572, 12.318, 1.067], [3.505, 4.133, 10.166], [5.877, 4.398, 10.809], [3.817, 14.502, 4.549]], "Se": [[10.754, 12.627, 11.516], [9.543, 1.679, 9.44], [0.015, 1.614, 3.38], [4.466, 12.458, 13.396], [3.147, 6.768, 0.271], [12.851, 1.408, 11.858], [13.129, 13.472, 8.732], [13.102, 5.661, 11.582], [5.57, 1.549, 8.249], [9.004, 11.567, 3.933], [9.336, 0.93, 13.575], [5.293, 13.629, 2.513], [5.719, 9.727, 1.019], [7.576, 0.555, 5.246], [2.19, 5.881, 11.156], [6.163, 6.107, 12.445], [0.138, 12.555, 11.894], [7.142, 4.909, 8.92], [9.428, 9.038, 7.195], [7.594, 9.777, 12.296], [3.22, 4.583, 7.881], [0.054, 12.602, 3.413], [2.901, 8.633, 7.777], [6.655, 2.476, 11.996], [9.356, 13.026, 7.542], [10.703, 8.025, 13.432], [9.77, 4.287, 12.05], [4.085, 9.11, 11.567], [6.303, 10.226, 8.697], [14.359, 6.571, 7.974]], "Te": [[13.728, 2.551, 8.888], [8.454, 12.101, 0.363], [13.51, 3.392, 6.258], [12.353, 10.107, 1.702], [14.483, 9.485, 5.988], [10.689, 3.904, 1.842], [11.43, 0.166, 4.292], [1.976, 9.261, 2.238], [10.473, 7.908, 3.406], [10.83, 5.55, 8.158], [3.6, 12.626, 9.691], [12.452, 13.803, 0.676], [1.739, 0.193, 6.999], [7.193, 13.32, 10.996], [1.716, 5.023, 3.619], [13.783, 6.236, 3.746], [10.55, 4.367, 4.623], [4.308, 7.39, 4.024], [6.651, 0.753, 1.142], [12.453, 9.009, 10.032], [7.898, 4.718, 5.189], [2.545, 1.888, 11.098], [7.273, 6.015, 1.326], [12.452, 11.409, 5.665], [1.887, 14.499, 0.378], [3.755, 11.611, 5.3], [4.316, 2.739, 3.942], [14.388, 4.139, 14.547], [3.88, 3.439, 14.199], [14.562, 8.476, 13.416], [6.54, 8.962, 4.453]]}}, "run_times": ["melt and quench on a learned NEP in LAMMPS, and an anneal on PET-MAD-S 1.6, 6 runs (96 to 101 atoms): 1,000 to 1,502 s each on 4 vCPUs (AMD EPYC).", "r²SCAN+rVV10 relaxation in VASP, 6 runs (96 to 101 atoms): 448 to 1,164 s each on 16 vCPUs (AMD EPYC).", "r²SCAN response to a field in VASP, 4 runs (96 to 101 atoms): 1,005 to 2,449 s each on 16 vCPUs (AMD EPYC, Intel Xeon).", "r²SCAN+rVV10 force constants in VASP, 4 runs (96 to 101 atoms): 527 to 1,086 s each on 16 vCPUs (AMD EPYC, Intel Xeon).", "r²SCAN+rVV10 elastic constants in VASP, 6 runs (96 to 101 atoms): 688 to 1,196 s each on 16 vCPUs (AMD EPYC).", "HSE06 levels in VASP, 4 runs (96 to 101 atoms): 194 to 256 s each on 16 vCPUs (AMD EPYC).", "r²SCAN optical spectrum in VASP, 4 runs (96 to 101 atoms): 565 to 802 s each on 16 vCPUs (AMD EPYC)."]}